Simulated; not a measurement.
{"formula": "RbTmSnCl6", "space_group": "P312", "property": "band gap", "method": {"name": "HSE06, without phonons or spin–orbit coupling, but for the values that name the coupling", "program": "our DFT code"}, "notes": ["HSE06's band edges were sought on its k-mesh, at points where the ground state's bands lie at or near their edges, and where its own levels pointed to a narrower gap. So a place that symmetry doesn't fix is usually taken from those bands, and is only rough.", "Real 4f levels can lie within the gap, and absorb light below it.", "Coordinates of k are in the reciprocal axes of the conventional cell.", "The remaining notes are on the crystal's structure and ground state.", "Tm is calculated as trivalent, with its 4f electrons held in the core, so their moment and levels are left out. Its PAW file is pslibrary's, regenerated with an added f projector that was set by agreement with VASP.", "Tm's empty 4f level may really lie below the conduction band, and narrow the gap.", "The ground state's values with spin–orbit coupling are our DFT code's without it, plus the changes that VASP finds in r²SCAN, since our DFT code can't add it with our PAW files that hold 4f electrons in the core."], "caution": "The crystal's structure or ground state is in some doubt; see the notes after the results.", "structure": {"cell": {"a": 7.161, "c": 6.652}, "sites": [["Rb", "1a", 0, 0, 0], ["Tm", "1d", "1/3", "2/3", 0.5], ["Sn", "1f", "2/3", "1/3", 0.5], ["Cl", "6l", 0.0245, 0.3851, 0.2741]], "relaxed_in": "r²SCAN+rVV10", "starting_structure": "a calculated one from the Alexandria database"}, "values": {"band_gap_eV": 4.76, "gap_type": "indirect", "valence_top_at": "near k = (0.67, −0.33, 0.24)", "conduction_bottom_at": "A", "least_direct_gap_eV": 4.88, "least_direct_gap_at": "near k = (0.67, −0.33, 0.21)", "band_gap_with_spin_orbit_eV": 4.61, "least_direct_gap_with_spin_orbit_eV": 4.61}, "ground_state": {"method": "r²SCAN+rVV10", "program": "our DFT code", "energy_above_hull_meV_per_atom": 46, "band_gap_eV": 4.16, "band_gap_with_spin_orbit_eV": 4.01, "magnetic_order_without_4f_moments": "none"}, "notes_on_the_results": {"notes": ["The gap with spin–orbit coupling is HSE06's, less the 0.15 eV that the coupling takes from the gap in VASP's r²SCAN on this structure. That is only an estimate, and may be too wide, since VASP's band edges weren't searched for. The least direct gap with it is estimated in the same way. The coupling can't be added in our DFT code, since our PAW files with 4f electrons in the core are only scalar-relativistic.", "The remaining notes are on the crystal's structure and ground state.", "The ground state's band edges weren't searched for again with spin–orbit coupling, so its gap with that may be too wide."], "on_the_method": {"known_error": "In our tests on ten ionic halides to which it gave 4 to 6 eV, HSE06 was 1.1 to 2.6 eV narrower than the measured band gap."}}, "run_times": {"this_property": ["Our DFT code, HSE06 single point with band energies (9 atoms, 3×3×3 k-mesh, bands at 5 k-points): 37 s on 16 vCPUs (AMD EPYC)."]}}